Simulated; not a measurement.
{"formula": "La5MgIn4", "space_group": "P4/mmm", "property": "magnetic moments under pressure", "method": {"name": "r²SCAN, from cells of slightly less and more volume with the shape and atoms relaxed, at 0 K", "program": "dft", "known_error": "In our tests of r²SCAN on three strongly magnetic metals, the net moment's fall with pressure was within 12% of the measured one in two of them, but three times too small in YFe₂, and in 29 crystals whose d ln m/d ln V was 1 or more, another meta-GGA found no magnetic order in half, and typically differed by a factor of two in the rest."}, "caution": "The crystal's structure or ground state is in some doubt; see the notes after the results.", "structure": {"cell": {"a": 3.959, "c": 19.907}, "sites": [["La", "1a", 0, 0, 0], ["La", "2g", 0, 0, 0.1995], ["La", "2g", 0, 0, 0.3983], ["Mg", "1d", 0.5, 0.5, 0.5], ["In", "2h", 0.5, 0.5, 0.0995], ["In", "2h", 0.5, 0.5, 0.302]], "relaxed_in": "r²SCAN", "starting_structure": "a calculated one from the Alexandria database"}, "values": {"log_moment_slope_with_log_volume": null, "hydrostatic_bulk_modulus_GPa": 45.6}, "ground_state": {"method": "r²SCAN", "program": "dft", "energy_above_hull_meV_per_atom": 43, "magnetic_order": "ferromagnetic", "kind_of_order_is_decided_in_this_method": false}, "notes_on_the_results": {"notes": ["With 2% less and more volume (steps of 0.02 in ln V), and the shape and atoms relaxed, in the same magnetic order, the pressure changes by +0.95 and −0.88 GPa, which is a bulk modulus of 45.6 GPa. Each 1% of volume changes a by 0.33% and c by 0.33%.", "The moments are too weak for a slope, at 0.028 μB per atom. From the squeezed cell to the stretched one, the integral of the spin density's size is 0.000, 0.028 and 0.049 μB per atom.", "The remaining notes are on the crystal's structure and ground state.", "The magnetic order is undecided, since the lowest states are too close to rank with confidence. DFT often gives a metal weak moments that the real one lacks, so this one's may not be real."]}, "run_times": {"this_property": ["r²SCAN relaxation in a fixed cell, 9 runs (10 atoms, 324 k-points, spin-polarised): from 26 s (1 step) to 2.1 min (4 steps) on 16 vCPUs (Intel Xeon), summing to 8.1 min."]}}